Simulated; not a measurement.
{"formula": "Cs2Pb(NO3)2Cl2", "space_group": "I4_1/amd", "property": "electronic permittivity and Born charges", "method": {"name": "HSE06 perturbation theory, with the ions held, on the structure from r²SCAN", "program": "dft", "known_error": "In our tests of HSE06 on 19 crystals without moments, the electronic permittivity was typically 2% from the measured one, and at worst 35% too low."}, "notes": ["The indices and the reflectance, at normal incidence, hold well below the gap and above the vibrations, and the polarisability is by Clausius and Mossotti's relation. A single permittivity is a mean over directions, and the single index and the reflectance follow from the mean electronic permittivity. The principal indices are listed lowest first, and the birefringence is their spread.", "Tensors have x along a and y in the plane of a and b, and a Born tensor is that of the atom at its site's listed position, with a row for each direction of the field. An element's sites are numbered in the structure's order.", "The structure's stability wasn't tested in HSE06.", "The values leave out spin–orbit coupling.", "The remaining notes are on the crystal's structure and ground state.", "The gap in r²SCAN is typically 20 to 30% too narrow, by our tests.", "With spin–orbit coupling a gap in r²SCAN is usually too narrow, so it needn't be nearer the real one than the gap without."], "caution": "Some of these results are doubtful; see the notes after them.", "values": {"electronic_permittivity": 2.93, "refractive_index": 1.71, "principal_refractive_indices": [1.671, 1.73, 1.73], "birefringence": 0.059, "reflectance_below_the_gap": 0.069, "electronic_polarisability_Å3_per_formula_unit": 25.0, "electronic_permittivity_tensor": [[2.99, 0, 0], [0, 2.99, 0], [0, 0, 2.79]], "born_charges_e": [{"site": "Cs", "mean": 1.35, "tensor": [[1.23, 0, 0], [0, 1.61, 0], [0, 0, 1.23]]}, {"site": "Pb", "mean": 3.6, "tensor": [[3.79, 0, 0], [0, 3.79, 0], [0, 0, 3.23]]}, {"site": "N", "mean": 1.95, "tensor": [[0.29, 0, 0], [0, 2.29, 0], [0, 0, 3.28]]}, {"site": "Cl", "mean": -1.65, "tensor": [[-0.88, 0, 0], [0, -3.29, 0], [0, 0, -0.77]]}, {"site": "O1", "mean": -1.12, "tensor": [[-0.7, 0, 0], [0, -0.39, 0], [0, 0, -2.27]]}, {"site": "O2", "mean": -1.17, "tensor": [[-0.47, 0, 0], [0, -1.5, 0.27], [0, 0.45, -1.54]]}]}, "structure": {"origin_choice": 2, "cell": {"a": 5.714, "c": 32.814}, "sites": [["Cs", "8e", 0, 0.25, 0.3019], ["Pb", "4a", 0, 0.75, 0.125], ["N", "8e", 0, 0.25, 0.7778], ["Cl", "8e", 0, 0.25, 0.1153], ["O", "8e", 0, 0.25, 0.0099], ["O", "16h", 0, 0.0598, 0.7974]], "relaxed_in": "r²SCAN", "starting_structure": "a measured one from the Crystallography Open Database"}, "ground_state": {"method": "r²SCAN", "program": "dft", "energy_above_hull_meV_per_atom": 0, "magnetic_order": "none"}, "notes_on_the_results": {"notes": ["Those differ slightly, which adds to the error of any difference between the runs, and can by itself fail a check.", "The field's k-mesh was a little too coarse. So HSE06's response is corrected by two thirds of the change that r²SCAN shows from that mesh to a converged one, since HSE06's electronic permittivity changed by about that share in our tests. Uncorrected, the mean electronic permittivity is 2.90."]}, "run_times": {"this_property": ["HSE06 single point (26 atoms, 9 k-points): 15 s on 16 vCPUs (AMD EPYC).", "HSE06 DFPT permittivity and Born charges with their ground state (26 atoms, 9 k-points): 7.2 min on 32 vCPUs (AMD EPYC).", "r²SCAN DFPT permittivity and Born charges with their ground state (26 atoms, 9 k-points): 62 s on 16 vCPUs (AMD EPYC).", "r²SCAN DFPT permittivity and Born charges with their ground state (26 atoms, 25 k-points, 6×6×6 k-mesh for the density and further k-points of its own for the field's response): 60 s on 16 vCPUs (AMD EPYC).", "Together these used 4.4 vCPU-hours."]}}